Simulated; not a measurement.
{"formula": "ZrOs", "space_group": "Pm-3m", "property": "phonon-limited electrical resistivity", "method": {"name": "Harmonic phonons and their coupling to the electrons by linear response in PBEsol, with spin–orbit coupling, and then the Boltzmann equation, whose result our own script scales to the converged plasma energy", "program": "dft", "known_error": "In our tests on 16 heavy metals it gave 0.6 to 1.3 times the measured resistivities, and typically 0.85 times."}, "notes": ["The mesh of phonons stands for a supercell 14 Å wide. The electrons' smearing of 0.4 eV, with which the phonons were calculated, can hide a weak charge-density wave. For the sums over the Fermi surface, the phonons and their coupling were interpolated onto a much denser mesh.", "The wire is a square one along an edge of the cubic cell, whose walls scatter every electron diffusely. Wires in other directions may differ: in our two tests on cubic metals, they gave up to 7% more in NiAl, and about twice as much in ReO₃.", "In our tests on 19 superconductors, which were without spin–orbit coupling, λ in PBEsol missed the value inferred from experiment by a factor of 1.4 on average.", "It's in PBEsol since we don't run r²SCAN's linear response with spin–orbit coupling."], "caution": "Some of these results are doubtful; see the notes after them.", "structure": {"cell": {"a": 3.273}, "sites": [["Zr", "1a", 0, 0, 0], ["Os", "1b", 0.5, 0.5, 0.5]], "relaxed_in": "r²SCAN", "starting_structure": "a measured one from the Crystallography Open Database"}, "values": {"resistivity_300K_microohm_cm": 4.6, "resistivity_rise_300K_percent_per_K": 0.37, "resistivity_77K_microohm_cm": 0.61, "resistivity_of_8nm_wire_along_best_of_three_axes_300K_microohm_cm": 26, "current_weighted_mean_free_path_300K_nm": 46, "drude_lifetime_300K_fs": 45, "electronic_thermal_conductivity_by_wiedemann_franz_300K_W_per_m_K": 160, "plasma_energy_eV": 4.9, "root_mean_square_fermi_speed_1e6_m_per_s": 0.86, "states_of_both_spins_at_fermi_level_per_eV_per_atom": 0.21, "electron_phonon_coupling_lambda": 0.13, "transport_electron_phonon_coupling": 0.12, "phonon_energy_below_which_half_of_the_transport_coupling_lies_meV": 20, "phonon_energy_below_which_half_of_the_resistivity_at_77K_lies_meV": 18}, "ground_state": {"method": "r²SCAN", "program": "dft", "energy_above_hull_meV_per_atom": 0, "magnetic_order": "none"}, "notes_on_the_results": {"notes": ["The values aren't for the structure given, but for the one to which it relaxes again in PBEsol without spin–orbit coupling, where its volume is 2.4% smaller.", "In μΩ cm, the resistivity is 1207 times the transport coupling, λ_tr, over the square of the plasma energy in eV, times 0.94 for how fully 300 K excites the phonons, and times 0.84 for the rest: the current favours the states that scatter least, and the bands change within kT of the Fermi level. The rise with temperature and the value at 77 K are by Ziman's formula, which at 77 K lay 10 to 80% above the full Boltzmann equation in our tests.", "The mean free path isn't scaled to the converged plasma energy, and its convergence with the mesh for the Fermi surface wasn't checked. With an eighth of the points on the mesh for the Fermi surface, the resistivity comes out within 1%, and the wire's differs by under 1%. The full mesh's density of states is within 3% of the converged one. The phonons' own mesh wasn't refined. At q = (0.5, 0, 0) and q = (0.5, 0.5, 0) in the reciprocal axes of the cell that is given, where a distortion would double the primitive cell, the phonons are merely interpolated, so an instability there could be missed."]}, "run_times": {"this_property": ["PBEsol single point (2 atoms, 256 k-points): 4 s on 4 vCPUs (AMD EPYC).", "PBEsol relaxation, 2 runs (2 atoms, 5 steps): 8 s (2,916 k-points) and 14 s (6,912 k-points) on 4 vCPUs (AMD EPYC).", "PBEsol+SOC DFPT electron–phonon coupling with its ground state, Boltzmann resistivity and Eliashberg equations (2 atoms, 1,458 k-points, 54-point q-mesh, 35,152-point fine k- and q-mesh): 11 min on 60 vCPUs (Intel Xeon).", "Together these used 11 vCPU-hours."]}}